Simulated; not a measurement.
{"formula": "Mg2Pd2AgZn5", "space_group": "P4/mbm", "property": "Bader charges", "method": {"name": "r²SCAN, with Bader's analysis of the density", "program": "our DFT code", "known_error": "In our tests on over 100 crystals, our DFT code's and VASP's mean charges of an element differed by 0.01 e in the median, and by about 0.3 e at most, in perchlorates, where our DFT code's match a calculation with all the electrons."}, "notes": ["Sites are numbered by element in the order of the structure's list, and are given only where an element's atoms differ by 0.05 e or more.", "A Bader charge is not an oxidation state: in a salt it's usually smaller, and in an alloy it also counts how the atoms share the space.", "Our own script averages the atoms' charges, and gives any maximum of the density on a bond between two like atoms of a non-metal or metalloid to those atoms.", "Electrons between the atoms, as in an electride, count as an atom's unless the density has a maximum there."], "values": {"mean_charges_e": {"Mg": 1.58, "Pd": -1.33, "Ag": -0.34, "Zn": -0.03}, "charges_of_unlike_sites_e": {"Zn1": 0.05, "Zn2": -0.05}, "mean_basin_volumes_Å3": {"Mg": 6.3, "Pd": 22.6, "Ag": 20.6, "Zn": 16.4}}, "structure": {"cell": {"a": 8.808, "c": 4.129}, "sites": [["Mg", "4g", 0.1728, 0.6728, 0], ["Pd", "4g", 0.3782, 0.8782, 0], ["Ag", "2a", 0, 0, 0], ["Zn", "2c", 0, 0.5, 0.5], ["Zn", "8j", 0.076, 0.2008, 0.5]], "relaxed_in": "r²SCAN", "starting_structure": "a calculated one from the Alexandria database"}, "ground_state": {"method": "r²SCAN", "program": "our DFT code", "energy_above_hull_meV_per_atom": 70, "magnetic_order": "none"}, "run_times": {"this_property": ["Our DFT code, r²SCAN single point with Bader charges (20 atoms, 256 k-points): 36 s on 16 vCPUs (Intel Xeon)."]}}